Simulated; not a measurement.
{"formula": "Ru3IrO8", "space_group": "Immm", "property": "core-level shift in X-ray photoemission", "of": {"line": "O 1s", "reference": "IrO₂, in space group 136"}, "method": {"name": "r²SCAN without spin–orbit coupling, with a core electron lifted to the Fermi level on one atom in a supercell of 48 atoms, and the valence electrons relaxed (ΔSCF). Our own script subtracts the reference crystal's result", "program": "VASP 6.6.1", "known_error": "Our only tests on magnets were ten lines of Fe, Co, Ni, NiO, Co₃Sn₂S₂, CuBi₂O₄ and VN (to which r²SCAN gives moments), of which divalent Cu's lay 1.5 eV below the measured one, and the others from 0.7 below to 0.4 above, while in ionic oxides without moments most lines were about 1 eV too high."}, "notes": ["The spins were started in the crystal's ferrimagnetic order. The reference, IrO₂, is calculated with no moments allowed, so any shift includes what the moments themselves do.", "The sites of O are numbered as the structure lists them, and a value without a site is the mean over its atoms.", "A positive shift is a higher binding energy than the reference's. The initial-state part is from the level's depth in the ground state, and the screening part is positive where the hole is screened less well than in the reference. Satellites, vibrations and surfaces are left out.", "The level's depth is from the crystal's own cell, and the screening part from two runs of the supercell with the same settings, with the hole and without. There the hole's atom is a species of its own, and the others may have softer PAW files.", "The reference was calculated at its measured structure.", "The remaining notes are on the crystal's structure and ground state.", "Without a U, r²SCAN can turn an insulating oxide or halide with moments into a metal.", "The magnetic orders were compared without spin–orbit coupling, which is strong on Ru, and can change which is lowest.", "r²SCAN can give a metal moments that are too large, or that the real one lacks, and can choose the wrong order."], "caution": "Some of these results are doubtful; see the notes after them.", "values": {"binding_energy_from_the_fermi_level_eV": 529.42, "binding_energy_shift_eV": -0.58, "initial_state_part_eV": -0.5, "screening_part_eV": -0.08, "binding_energy_from_the_fermi_level_by_site_eV": {"O1": 529.27, "O2": 529.44, "O3": 529.48}, "binding_energy_shift_by_site_eV": {"O1": -0.73, "O2": -0.56, "O3": -0.52}, "initial_state_part_by_site_eV": {"O1": -0.64, "O2": -0.44, "O3": -0.46}, "screening_part_by_site_eV": {"O1": -0.09, "O2": -0.12, "O3": -0.06}, "counted_from": "the Fermi level", "reference_counted_from": "the Fermi level"}, "structure": {"cell": {"a": 6.259, "b": 6.347, "c": 6.341}, "sites": [["Ru", "2a", 0, 0, 0], ["Ru", "4f", 0.2507, 0.5, 0], ["Ir", "2b", 0, 0.5, 0.5], ["O", "4i", 0, 0, 0.3058], ["O", "4j", 0.5, 0, 0.3061], ["O", "8n", 0.2496, 0.1941, 0]], "relaxed_in": "r²SCAN", "starting_structure": "an ordered model of a disordered alloy, made by putting other elements into a structure from the Materials Project or the Crystallography Open Database and relaxing it with the learned potential PET-OMat"}, "ground_state": {"method": "r²SCAN", "program": "our DFT code", "energy_above_hull_meV_per_atom": 0, "magnetic_order": "ferrimagnetic"}, "notes_on_the_results": {"notes": ["A magnetic oxide or halide that has no gap here may be a false metal, whose orbitals can rearrange throughout the supercell once the hole lowers the symmetry, and so make the hole too cheap. A cell of 24 atoms gives the same cost within 0.1 eV, which shows no sign of such a rearrangement. It doesn't tell whether the real crystal has a gap."]}, "run_times": {"this_property": ["VASP, r²SCAN ground state with its core levels, 2 runs: 61 s (6 atoms, 1,408 k-points) and 6.5 min (12 atoms, 9×9×9 k-mesh, spin-polarised) on 16 vCPUs (AMD EPYC).", "VASP, r²SCAN ΔSCF core-level binding energy from a ground state and a core-hole run, 7 runs: from 6.3 min (24 atoms, 96 k-points, spin-polarised) to 28 min (48 atoms, 4×4×4 k-mesh, spin-polarised) on 16 vCPUs, summing to 1.9 h.", "Together these used 32 vCPU-hours.", "Its runs, timed or not, include those on its reference."]}}